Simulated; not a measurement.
{"formula": "Ni2TiO4", "space_group": "Fd-3m", "property": "magnetic ordering temperature, exchange couplings and magnons", "method": {"name": "r²SCAN+U (U = 2.4 eV on Ni and 1.4 eV on Ti) fit to collinear orders' energies, with a classical Monte Carlo", "program": "The DFT code and UppASD 6.0.2", "known_error": "On oxides and fluorides with a U it was mostly too low, and came within a quarter of the measured ordering temperature for 7 of 9 in our first test but only 1 of 11 in a second, where it gave 0.1 to 2 times the measured one, and it was far too high for a ferromagnetic iodide."}, "notes": ["These values belong to the calculated collinear order, which may well not be the real one, and another order would have others.", "The couplings are from the energies of collinear orders, with the relaxed crystal held. 11 runs were made, in cells of up to 28 atoms. The k-meshes have 32 to 64 points.", "The model leaves out anisotropy, which can hold a collinear order against a small gain.", "The Curie–Weiss temperature is much rougher than an ordering temperature, and can have the wrong sign where couplings compete.", "A coupling's neighbours are the number of such pairs that an atom of its first site has, on average.", "With the same couplings, quantum spins S would have mean-field and Curie–Weiss temperatures (S + 1)/S times as large as these classical ones.", "With a U the couplings and magnons may still be too strong. Classical spins order too low, which can hide that in the temperature.", "The remaining notes are on the crystal's structure and ground state.", "In our tests on oxides of divalent Mn or Ni, the gap in r²SCAN with a U was mostly too narrow, by up to 1.8 eV.", "r²SCAN+U can choose the wrong magnetic order, or give one to a crystal that really has none."], "caution": "Some of these results are doubtful; see the notes after them.", "values": {"curie_temperature_K": null, "mean_field_temperature_K": null, "curie_weiss_temperature_K": 14, "model_keeps_the_order": false, "magnon_bandwidth_meV": null, "mean_spins_with_what_they_induce_μB": {"Ni": 2.0}, "chief_couplings": [{"pair": "Ni–Ni", "distance_Å": 2.95, "neighbours": 6, "J_meV": 0.87}, {"pair": "Ni–Ni", "distance_Å": 5.11, "neighbours": 12, "J_meV": 0.08}, {"pair": "Ni–Ni", "distance_Å": 5.91, "neighbours": 6, "J_meV": -0.55}, {"pair": "Ni–Ni", "distance_Å": 5.91, "neighbours": 6, "J_meV": 0.1}, {"pair": "Ni–Ni", "distance_Å": 6.6, "neighbours": 12, "J_meV": 0.02}]}, "structure": {"origin_choice": 2, "cell": {"a": 8.352}, "sites": [["Ni", "16c", 0, 0, 0], ["Ti", "8b", 0.375, 0.375, 0.375], ["O", "32e", 0.2477, 0.2477, 0.2477]], "relaxed_in": "r²SCAN+U (U = 2.4 eV on Ni and 1.4 eV on Ti)", "starting_structure": "a calculated one from the Alexandria database"}, "ground_state": {"method": "r²SCAN+U", "program": "dft", "energy_above_hull_meV_per_atom": 3, "magnetic_order": "ferromagnetic"}, "notes_on_the_results": {"notes": ["They are fitted to E = −Σ J e·e over pairs of unit vectors, so a positive J favours parallel spins. There are 5 couplings, out to 6.6 Å, which take in those of longer bonds. The fit misses the energies by 0.05 meV per spin, where those energies span 4.3 meV per spin. So large a misfit could hide weak couplings that matter, so the results are rough.", "All of one atom's couplings add up to: Ni +3.74 meV.", "Cooled in UppASD, the model ends in a spiral or canted state, 0.08 meV per spin below this order. That gain is 4.0% of the cooled state's energy. In that state the Ni–Ni pairs at 2.95 Å that are parallel in this order have a mean cosine of +0.20, and the Ni–Ni pairs at 5.91 Å that are parallel in this order have a mean cosine of +0.07. The gain is under twice what the fit misses its own energies by, so it doesn't show which state is really lower.", "In a classical Monte Carlo (UppASD) the cooled state orders at 1.8 K, against 15 K in mean field. Since that state isn't the collinear order that was calculated, neither of its temperatures is given as a value."]}, "run_times": {"this_property": ["r²SCAN+U single point, 9 runs (spin-polarised): from 10 s (14 atoms, 4×4×4 k-mesh) to 74 s (28 atoms, 36 k-points) on 4 vCPUs, summing to 7.2 min.", "r²SCAN+U single point, 2 runs (28 atoms, 32 k-points, spin-polarised): 31 to 34 s each on 16 vCPUs (Intel Xeon).", "UppASD, classical Heisenberg Monte Carlo temperature scan with the model's ground state (4 spins and 84 couplings per cell, supercells of some thousands of spins): 35 s on 16 vCPUs (AMD EPYC).", "Together these used 55 vCPU-minutes."]}}